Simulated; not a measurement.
{"formula": "HfPS", "space_group": "Immm", "property": "optical response and colour of a metal", "method": {"name": "r²SCAN", "program": "dft", "known_error": "In our tests on 21 metals, its reflectance near 633 nm missed the measured one by 4 percentage points in the median, but by 19 to 28 in copper, TiN and AuAl₂, and in an earlier test by 38 in VN."}, "notes": ["The spectrum is that of independent particles, without local fields or spin–orbit coupling. The free electrons' damping isn't calculated, but taken as 0.1 eV. The transitions between bands are smeared by 0.1 eV, and their lifetimes, which would smooth peaks and dips, are left out.", "A reflectance is a flat surface's at normal incidence, and the colour is that of its mirror reflection in daylight. They and ε are means over polarisations. The film is free-standing and has that mean ε, and the sunlight is AM1.5G. The sphere is far smaller than the wavelength, and a value for a range is a mean over photon energy. The dip is the lowest clear local minimum from 390 to 750 nm, and its place is only rough.", "The lowest plasmon is taken as the first energy at which ε₁ rises through zero with an ε₂ under 2, or under 5 if that zero is sharp. The strongest peak of energy loss can lie far higher. Over 8 eV ε₁ often grazes zero, so the plasmon can be many eV wide, and another zero could have counted. Its energy hasn't been tested against measurement."], "values": {"unscreened_plasma_energy_of_free_electrons_eV": 1.88, "least_unscreened_plasma_energy_over_polarisations_eV": 0.82, "polarisation_of_plasmon_and_onset": "along a", "lowest_plasmon_eV": 20.75, "interband_onset_eV": null, "reflectance_percent": {"450 nm": 41, "550 nm": 35, "633 nm": 31, "650 nm": 31}, "permittivity_at_633_nm": {"ε1": 13, "ε2": 4.1}, "dip_in_reflectance": {"wavelength_nm": 720, "reflectance_percent": 30}, "interband_ε2": {"0.5 eV": 18, "0.75 eV": 8.5, "1 eV": 6.9, "1.25 eV": 5.1, "1.5 eV": 4.1, "2 eV": 4.1, "3 eV": 14, "5 eV": 13}, "colour_CIELAB": {"L*": 65, "a*": -1, "b*": -8, "C*": 8}, "sunlight_absorbed_by_an_opaque_piece_percent": 62, "daylight_through_a_10_nm_film_percent": 47, "width_of_hyperbolic_range_eV": 0.33, "absorption_of_a_small_sphere_in_water_um2_per_um3": {"400 to 700 nm": 4.9, "700 to 1350 nm": 6.4}, "mean_interband_ε2_from_800_to_2500_nm": 7.3}, "structure": {"cell": {"a": 3.542, "b": 4.881, "c": 12.261}, "sites": [["Hf", "4i", 0, 0, 0.3665], ["P", "4g", 0, 0.2281, 0], ["S", "4j", 0.5, 0, 0.2134]], "relaxed_in": "r²SCAN", "starting_structure": "a calculated one from the Alexandria database"}, "ground_state": {"method": "r²SCAN", "program": "dft", "energy_above_hull_meV_per_atom": 0, "magnetic_order": "none"}, "notes_on_the_results": {"notes": ["The free electrons' plasma energy is 1.88 eV (3.0 along a, 1.0 along b and 0.8 along c). The plasmon is given for light polarised along a, where the crystal conducts best. That polarisation's ε₁ first rises through zero at 1.46 eV, but with an ε₂ of 4.6 that is too damped to count as a plasmon. With such a loss a zero counts only if its width is under a fifth of its energy, and this one's width is 0.61 eV. The lowest zero that is sharp, or has little loss, is the plasmon at 20.75 eV.", "Up to 8 eV, the mean ε₂ of the transitions between bands has local peaks of 15 at 3.2 eV and 15 at 4.3 eV. For light polarised along a, the ε₂ of the transitions between bands is already over 1 at 0.3 eV, the lowest energy that is looked at, so no onset is given. A clear window, in which it stays under 1 just above the plasmon, is looked for only where the plasmon lies under 5 eV.", "At 633 nm, by axis, ε is 6.0 + 2.2i along a, 20 + 4.4i along b and 12 + 5.8i along c. Depending on the polarisation, it reflects 20% along a, 41% along b and 33% along c, a contrast of 22 points by the unrounded values.", "Between 0.5 and 5 eV, a small sphere of it in water absorbs with its most prominent peak at 1.38 eV, where its cross-section for each volume is 9.2 μm² per μm³ and ε is −1.3 + 5.4i for the polarisation that absorbs most. By 5 eV that cross-section has risen further, to 34. The sphere's plasmon needs ε₁ near −3.5 and a small ε₂.", "From 0.47 eV to 0.80 eV the crystal is hyperbolic: ε₁ is negative for one polarisation and positive for another, and in both larger in size than ε₂. The loss matters least at 0.64 eV, where ε is −31 + 22i along a, 11 + 3.8i along b and 17 + 9.0i along c. Its lower end is set by the negative ε₁, and just beyond it ε is −56 + 58i along a. Its upper end is set by the negative ε₁, and just beyond it ε is −14 + 14i along a."]}, "run_times": {"this_property": ["r²SCAN single point with independent-particle optics (6 atoms, 560 k-points, 140-point k-mesh for the optics, 80 bands, k·p interpolation between the k-points): 54 s on 4 vCPUs (AMD EPYC)."]}}